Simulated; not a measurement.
{"material": "amorphous SiO₂/largely crystalline HfO₂ with an oxide layer of 75% Ce and 25% Sc", "family": "dipole layers between amorphous silica and largely crystalline hafnia", "design": {"dopant": "Ce", "codopant": "Sc", "share": 25}, "added_cations_1e14_per_cm2": {"Ce": 5.44, "Sc": 1.81}, "method": "Learned potentials made this structure. NEP89 quenched the two films, and PET-MAD relaxed them, and then, with every mass set to 25 u, melted the middle of the stack at 5000 K, held it at 3200 K for 4.5 ps, cooled it to 1400 K in 9 ps and then to 100 K, and relaxed it. r²SCAN at 500 eV (PAW, Γ point, dipole correction) then relaxed it for up to 12 steps, towards 0.12 eV/Å. Atoms tagged 0 stayed where the potentials put them, and those tagged 2 moved as one body. The undoped stacks' and crystalline oxides' values were calculated beforehand in the DFT code, with the same PAW files. A threshold shift is the vacuum step of a blank, which is the same stack with a layer of HfO₂, less this stack's.", "check_against_measurements": "This method missed its check: for six elements, differences between mean shifts were 0.32 V off, where 0.25 was allowed and predicting no change gives 0.44. That supports a large change's direction, and not its size. The other quantities are unchecked. No measured shift was compared for Ce. Measured with Sc alone, in other stacks: −0.05 V for a whole film of its oxide, with fixed charge taken out (Adachi et al., ECS Transactions 11(4), 157, 2007).", "limits": "There is no silicon channel, gate metal or fixed charge, and the layer was put at the interface by hand. The potentials have no explicit long-range electrostatics. PET-MAD's energies favour large dipoles more than r²SCAN's do, so it probably exaggerates differences between layers. The slab's free faces can set its gap. The melt's height is fixed by an assumed volume for each oxide, which the added thickness mostly repeats.", "note": "This is one small glass. Its step scatters from glass to glass by 0.6 to 1.2 V, depending on the layer, so only the mean of many is a prediction. A state's shares are as the DFT code divides it among the atoms, and another division would give other shares.", "zero_of_the_shifts": "The blank only adds HfO₂ to HfO₂, which should shift nothing, yet its vacuum step lies 0.26 ± 0.05 V from that of the stack with no layer, for an unknown cause. So the zero of these shifts is unsure by about that much, and those from the blank were mostly more negative than the measured ones.", "threshold_shift_of_all_cells_V": {"mean": -0.376, "standard_error": 0.057, "cells": 125, "mean_from_the_stack_with_no_layer": -0.111}, "r2SCAN": {"vacuum_step_hafnia_less_silica_eV": -1.031, "slab_gap_eV": 1.006, "highest_filled_state_shares": {"O": 0.95, "Si": 0.0, "Hf": 0.05, "Sc": 0.0, "Ce": 0.0}, "lowest_empty_state_shares": {"O": 0.05, "Si": 0.0, "Hf": 0.0, "Sc": 0.0, "Ce": 0.95}, "threshold_shift_V": -0.528, "largest_force_left_eV_per_angstrom": 0.093, "dopants": {"Ce": {"effective_coordination_number": 4.8, "oxygen_bond_angstrom": 2.238, "share_of_its_oxygens_on_Si": 0.39, "share_of_its_oxygens_on_Hf": 0.61}, "Sc": {"effective_coordination_number": 5.2, "oxygen_bond_angstrom": 2.114, "share_of_its_oxygens_on_Si": 0.67, "share_of_its_oxygens_on_Hf": 0.11}}, "Si_O_Si_bridges": 38, "oxygens_on_one_Si": 20, "O_O_bonds": 0}, "structure_from_the_learned_potentials": {"cell_angstrom": [10.5, 10.5, 29.0], "elements": "O O Si O O O O Si Si O O Si O O O Si O O Si Si Si O O Si O O O Si O O Si Si O O O O O Si Si O O O Si Si O O Si O O Si O O O O O O O O O Si O Si Si O O O O Si Si O O Si O Hf O Hf O Hf Hf O O Hf Hf O O O O Hf O O O O O O O Hf O Hf O Hf O Hf O O Hf O O Hf O O O Hf O Hf O O O O O Hf O O O Hf O O O O Hf Hf O Hf Hf Hf O O O Hf O O O O O Hf O Sc O O Ce Ce O Ce O Ce Sc Ce O O O O Ce O O O O O O", "tags": "01110100010100111001001000001100110001001010111011101010000110101111011111221112112122221122211211111212211122222222111112111212122112122221122211111111111111111111111", "positions_angstrom": [[2.293, 9.936, 6.993], [7.846, 0.472, 9.624], [3.539, 7.077, 10.775], [2.564, 6.029, 10.01], [10.026, 10.475, 7.198], [1.092, 9.157, 12.079], [7.614, 9.796, 5.889], [3.198, 8.731, 6.398], [0.568, 2.601, 8.466], [7.416, 4.668, 12.652], [9.346, 1.275, 5.101], [4.282, 0.454, 11.65], [1.461, 1.271, 8.474], [9.196, 4.045, 5.232], [0.59, 5.194, 13.597], [6.415, 6.161, 9.586], [2.083, 1.22, 14.94], [6.15, 9.936, 8.045], [1.002, 10.329, 7.892], [7.828, 4.13, 11.184], [3.392, 6.002, 7.275], [3.493, 7.612, 7.551], [4.635, 1.348, 15.18], [0.441, 7.893, 5.598], [5.853, 1.203, 6.083], [0.282, 7.858, 7.24], [1.754, 5.787, 7.341], [6.083, 5.442, 6.54], [7.819, 6.936, 9.889], [5.3, 0.191, 10.415], [0.398, 6.431, 8.05], [9.341, 2.633, 6.022], [6.626, 4.633, 10.18], [3.697, 3.876, 10.84], [2.081, 8.043, 5.326], [0.166, 2.857, 6.924], [4.703, 9.292, 5.917], [2.9, 4.483, 9.586], [6.062, 10.117, 6.428], [10.09, 9.16, 5.017], [10.262, 9.974, 14.411], [6.029, 2.026, 8.544], [10.038, 7.377, 15.883], [9.2, 10.286, 5.793], [0.948, 9.566, 9.365], [1.499, 3.765, 9.138], [1.885, 9.581, 10.702], [9.614, 5.577, 7.454], [9.236, 7.264, 14.479], [7.365, 3.036, 15.478], [9.842, 2.233, 9.491], [6.267, 6.156, 7.983], [3.325, 6.914, 12.364], [4.55, 5.86, 6.073], [2.714, 0.462, 11.117], [10.116, 6.56, 5.086], [7.469, 5.895, 5.767], [5.995, 3.833, 6.544], [8.076, 2.392, 7.001], [6.302, 0.548, 9.214], [3.106, 8.558, 10.346], [9.087, 5.544, 5.878], [8.88, 1.356, 10.501], [3.85, 4.76, 8.244], [1.104, 7.865, 15.601], [9.429, 7.203, 11.958], [5.129, 6.805, 10.362], [9.26, 6.507, 10.533], [6.465, 2.39, 7.026], [7.966, 2.54, 11.199], [0.049, 6.725, 9.578], [3.297, 2.27, 15.227], [9.94, 4.564, 20.412], [6.546, 3.408, 18.906], [4.702, 0.541, 21.974], [8.194, 1.803, 23.553], [2.375, 1.546, 19.255], [6.96, 8.124, 17.276], [5.073, 5.155, 15.983], [6.44, 2.954, 23.981], [6.045, 3.705, 14.786], [8.245, 0.204, 19.683], [9.94, 4.389, 22.45], [4.826, 2.443, 19.433], [4.701, 5.791, 21.968], [9.947, 0.512, 23.927], [1.19, 0.546, 21.969], [4.696, 7.05, 23.55], [8.57, 4.113, 15.399], [10.086, 6.928, 19.45], [9.95, 8.204, 23.98], [8.197, 8.519, 22.166], [4.699, 8.518, 22.161], [6.351, 10.003, 20.277], [7.708, 2.051, 19.63], [4.695, 1.803, 23.553], [3.503, 8.515, 15.138], [3.034, 3.294, 18.635], [10.34, 5.896, 16.472], [2.85, 7.928, 17.108], [4.772, 7.86, 17.874], [1.192, 1.804, 23.551], [2.568, 6.865, 18.894], [1.191, 3.27, 22.16], [1.193, 7.054, 23.546], [3.013, 9.713, 20.317], [4.78, 1.842, 12.333], [1.096, 5.687, 19.816], [6.45, 0.513, 23.924], [4.694, 3.265, 22.158], [2.943, 5.761, 23.912], [9.947, 9.641, 22.453], [8.19, 5.796, 21.969], [2.942, 4.384, 22.447], [8.191, 3.269, 22.162], [1.185, 5.794, 21.966], [7.56, 10.231, 17.751], [4.899, 4.781, 18.117], [7.714, 1.455, 15.24], [1.185, 10.408, 19.47], [2.968, 4.615, 20.261], [2.944, 8.201, 23.978], [1.14, 4.235, 18.325], [4.549, 0.439, 19.786], [6.502, 4.833, 20.328], [6.445, 5.761, 23.926], [7.034, 7.221, 19.096], [6.444, 8.203, 23.983], [9.891, 4.133, 17.156], [6.45, 9.636, 22.455], [8.202, 0.546, 21.971], [5.996, 0.627, 16.403], [8.445, 5.925, 19.871], [6.443, 4.388, 22.452], [8.278, 4.588, 18.292], [9.942, 2.955, 23.98], [2.944, 0.512, 23.92], [8.196, 7.051, 23.554], [2.943, 2.953, 23.978], [10.258, 2.345, 16.4], [3.204, 5.991, 16.22], [1.196, 8.521, 22.156], [9.94, 5.762, 23.922], [2.947, 9.637, 22.453], [1.682, 9.423, 17.828], [9.153, 5.587, 13.522], [9.938, 9.736, 20.391], [4.783, 0.183, 17.866], [4.721, 6.432, 19.596], [4.943, 3.878, 12.644], [9.224, 4.888, 10.836], [5.545, 8.211, 13.826], [3.289, 3.548, 14.168], [2.02, 9.772, 14.077], [9.339, 9.185, 12.722], [2.35, 5.959, 14.168], [10.005, 0.711, 18.466], [6.444, 6.55, 16.116], [6.228, 9.282, 15.696], [3.321, 3.038, 16.669], [9.656, 0.396, 16.371], [6.643, 2.764, 16.975], [4.259, 9.802, 12.814], [9.036, 8.272, 16.817], [9.446, 0.343, 11.601], [7.227, 8.754, 13.002], [4.752, 5.825, 14.071]]}, "structure_after_r2SCAN": {"cell_angstrom": [10.5, 10.5, 29.0], "elements": "O O Si O O O O Si Si O O Si O O O Si O O Si Si Si O O Si O O O Si O O Si Si O O O O O Si Si O O O Si Si O O Si O O Si O O O O O O O O O Si O Si Si O O O O Si Si O O Si O Hf O Hf O Hf Hf O O Hf Hf O O O O Hf O O O O O O O Hf O Hf O Hf O Hf O O Hf O O Hf O O O Hf O Hf O O O O O Hf O O O Hf O O O O Hf Hf O Hf Hf Hf O O O Hf O O O O O Hf O Sc O O Ce Ce O Ce O Ce Sc Ce O O O O Ce O O O O O O", "tags": "01110100010100111001001000001100110001001010111011101010000110101111011111221112112122221122211211111212211122222222111112111212122112122221122211111111111111111111111", "positions_angstrom": [[2.293, 9.936, 6.993], [7.865, 0.48, 9.641], [3.541, 7.133, 10.76], [2.574, 6.067, 10.011], [10.026, 10.475, 7.198], [1.178, 9.155, 12.031], [7.614, 9.796, 5.889], [3.198, 8.731, 6.398], [0.568, 2.601, 8.466], [7.688, 4.769, 12.588], [9.346, 1.275, 5.101], [4.312, 0.536, 11.555], [1.461, 1.271, 8.474], [9.196, 4.045, 5.232], [0.746, 5.204, 13.37], [6.414, 6.179, 9.587], [2.331, 1.343, 14.87], [6.15, 9.936, 8.045], [1.002, 10.329, 7.892], [7.949, 4.166, 11.115], [3.392, 6.002, 7.275], [3.493, 7.612, 7.551], [4.908, 1.539, 14.996], [0.441, 7.893, 5.598], [5.853, 1.203, 6.083], [0.282, 7.858, 7.24], [1.754, 5.787, 7.341], [6.083, 5.442, 6.54], [7.807, 6.97, 9.864], [5.304, 0.182, 10.351], [0.398, 6.431, 8.05], [9.341, 2.633, 6.022], [6.616, 4.665, 10.25], [3.724, 3.97, 10.847], [2.081, 8.043, 5.326], [0.166, 2.857, 6.924], [4.703, 9.292, 5.917], [2.894, 4.515, 9.584], [6.062, 10.117, 6.428], [10.09, 9.16, 5.017], [10.549, 10.144, 14.323], [6.029, 2.026, 8.544], [10.422, 7.62, 15.669], [9.2, 10.286, 5.793], [0.947, 9.569, 9.356], [1.508, 3.766, 9.149], [1.927, 9.605, 10.647], [9.614, 5.577, 7.454], [9.658, 7.566, 14.247], [7.663, 3.258, 15.283], [9.841, 2.243, 9.475], [6.267, 6.156, 7.983], [3.28, 7.08, 12.354], [4.55, 5.86, 6.073], [2.726, 0.505, 11.079], [10.116, 6.56, 5.086], [7.469, 5.895, 5.767], [5.995, 3.833, 6.544], [8.076, 2.392, 7.001], [6.336, 0.553, 9.19], [3.158, 8.608, 10.261], [9.087, 5.544, 5.878], [8.909, 1.37, 10.503], [3.85, 4.76, 8.244], [1.486, 8.116, 15.444], [9.462, 7.158, 11.879], [5.134, 6.819, 10.387], [9.267, 6.514, 10.443], [6.465, 2.39, 7.026], [7.995, 2.572, 11.193], [0.08, 6.806, 9.556], [3.544, 2.415, 15.086], [10.354, 4.83, 20.173], [6.935, 3.65, 18.69], [5.133, 0.818, 21.744], [8.625, 2.08, 23.323], [2.695, 1.842, 19.04], [7.328, 8.378, 17.046], [5.388, 5.432, 15.772], [6.871, 3.231, 23.752], [6.281, 3.896, 14.676], [8.659, 0.455, 19.46], [10.371, 4.666, 22.22], [5.212, 2.679, 19.196], [5.132, 6.068, 21.738], [10.378, 0.79, 23.697], [1.621, 0.824, 21.739], [5.127, 7.328, 23.32], [8.81, 4.395, 15.231], [10.496, 7.132, 19.104], [10.38, 8.481, 23.75], [8.628, 8.796, 21.936], [5.13, 8.795, 21.931], [6.774, 10.24, 20.044], [8.109, 2.298, 19.398], [5.126, 2.08, 23.323], [3.895, 8.842, 15.073], [3.416, 3.535, 18.441], [10.762, 6.064, 16.04], [3.235, 8.192, 16.94], [5.184, 8.076, 17.661], [1.622, 2.081, 23.322], [3.004, 7.142, 18.739], [1.622, 3.548, 21.93], [1.624, 7.331, 23.316], [3.437, 9.996, 20.086], [4.824, 1.924, 12.203], [1.508, 5.949, 19.597], [6.881, 0.79, 23.694], [5.124, 3.542, 21.928], [3.374, 6.038, 23.682], [10.378, 9.918, 22.223], [8.62, 6.074, 21.739], [3.373, 4.661, 22.218], [8.622, 3.547, 21.932], [1.616, 6.071, 21.736], [7.948, 10.459, 17.511], [5.324, 5.029, 17.868], [8.035, 1.701, 14.958], [1.591, 10.671, 19.261], [3.388, 4.88, 20.035], [3.375, 8.478, 23.748], [1.542, 4.535, 18.084], [4.993, 0.681, 19.58], [6.914, 5.09, 20.1], [6.875, 6.039, 23.696], [7.426, 7.46, 18.865], [6.875, 8.48, 23.753], [10.277, 4.416, 16.981], [6.88, 9.914, 22.226], [8.633, 0.823, 21.741], [6.32, 0.851, 16.174], [8.851, 6.183, 19.64], [6.873, 4.665, 22.222], [8.64, 4.858, 18.062], [10.372, 3.232, 23.75], [3.375, 0.789, 23.69], [8.626, 7.328, 23.324], [3.374, 3.23, 23.748], [10.55, 2.668, 16.199], [3.52, 6.242, 16.038], [1.627, 8.798, 21.926], [10.371, 6.04, 23.692], [3.378, 9.914, 22.223], [2.076, 9.673, 17.633], [9.343, 5.715, 13.526], [10.351, 9.987, 20.159], [5.162, 0.368, 17.66], [5.146, 6.677, 19.397], [5.143, 3.963, 12.5], [9.265, 4.878, 10.529], [5.743, 8.361, 13.73], [3.45, 3.672, 14.005], [2.261, 9.905, 13.941], [9.527, 9.167, 12.665], [2.46, 5.934, 14.076], [10.388, 0.945, 18.22], [6.739, 6.858, 15.773], [6.619, 9.527, 15.468], [3.632, 3.247, 16.482], [9.949, 0.685, 16.152], [7.044, 2.902, 16.8], [4.336, 9.893, 12.717], [9.394, 8.398, 16.648], [9.539, 0.383, 11.582], [7.423, 8.858, 12.864], [4.945, 5.921, 13.822]]}, "run_times": ["melt and quench of 2 cells with the learned potential PET-MAD, 64 runs (167 atoms): 2,553 to 7,236 s each on 4 vCPUs (AMD EPYC, Intel Xeon).", "r²SCAN relaxation, 128 runs (167 atoms): 514 to 8,829 s each on 16 vCPUs (AMD EPYC, Intel Xeon).", "HSE06 single point, 4 runs (167 atoms): 463 to 1,348 s each on 16 vCPUs (AMD EPYC, Intel Xeon)."]}